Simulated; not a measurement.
{"formula": "BaPb2Se3", "space_group": "Immm", "property": "spin–orbit splittings at the band edges", "method": {"name": "r²SCAN with spin–orbit coupling", "program": "dft", "known_error": "In our tests on 11 semiconductors with no atom heavier than tellurium, r²SCAN's split-off energies were typically 5% under the measured ones (in Carrier and Wei, arXiv:cond-mat/0403409), while its gaps are usually too narrow, and its spin splittings have had only one test against measurement (Sakano et al., arXiv:1205.3005)."}, "notes": ["The bands, and so the gap, were made self-consistent with spin–orbit coupling, with no atom moved.", "The crystal has an inversion, which with time reversal keeps every level twofold, so no band's spins are split.", "Coordinates of k are in the reciprocal axes of the conventional cell.", "The remaining notes are on the crystal's structure and ground state.", "Without spin–orbit coupling, the gap in r²SCAN+rVV10 of a compound of Pb, Bi or Po can be far wider than the real one, as it is in PbTe and Bi₂Te₃.", "With spin–orbit coupling a gap in r²SCAN+rVV10 is usually too narrow, so it needn't be nearer the real one than the gap without."], "structure": {"cell": {"a": 4.444, "b": 6.312, "c": 13.39}, "sites": [["Ba", "2a", 0, 0, 0], ["Pb", "4i", 0, 0, 0.3337], ["Se", "2d", 0.5, 0, 0.5], ["Se", "4j", 0.5, 0, 0.1764]], "relaxed_in": "r²SCAN+rVV10", "starting_structure": "a calculated one from the Alexandria database"}, "values": {"r²SCAN_gap_without_the_coupling_eV": 1.74, "r²SCAN_gap_with_the_coupling_eV": 1.04, "valence_top_at": "near k = (0, 0.57, 0)", "conduction_bottom_at": "near k = (0, 0.59, 0)", "valence_spin_splitting_meV": 0, "valence_spin_splitting_coefficient_α_eV_Å": 0, "conduction_spin_splitting_meV": 0, "conduction_spin_splitting_coefficient_α_eV_Å": 0}, "ground_state": {"method": "r²SCAN+rVV10", "program": "dft", "energy_above_hull_meV_per_atom": 17, "magnetic_order": "none"}, "notes_on_the_results": {"notes": ["Without the coupling, neither edge is a threefold level that lies clear of the other bands, so no split-off energy is given."]}, "run_times": {"this_property": ["r²SCAN single point, 2 runs (6 atoms): 6 s (48 k-points) and 9 s (192 k-points) on 4 vCPUs (AMD EPYC).", "r²SCAN single point with band energies, 5 runs (6 atoms, 48 k-points): from 5 s (bands at 11 k-points) to 12 s (bands at 51 k-points) on 4 vCPUs (AMD EPYC), summing to 46 s.", "r²SCAN+SOC single point with band energies (6 atoms, 48 k-points, with a search for the band edges over many further k-points): 29 s on 16 vCPUs (Intel Xeon).", "Together these used 12 vCPU-minutes."]}}